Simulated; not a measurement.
{"material": "amorphous SiO₂/largely crystalline HfO₂ with an oxide layer of 75% Pr and 25% P", "family": "dipole layers between amorphous silica and largely crystalline hafnia", "design": {"dopant": "Pr", "codopant": "P", "share": 25}, "added_cations_1e14_per_cm2": {"P": 1.81, "Pr": 5.44}, "method": "Learned potentials made this structure. NEP89 quenched the two films, and PET-MAD relaxed them, and then, with every mass set to 25 u, melted the middle of the stack at 5000 K, held it at 3200 K for 4.5 ps, cooled it to 1400 K in 9 ps and then to 100 K, and relaxed it. r²SCAN in our DFT code at 500 eV (PAW, Γ point, dipole correction) then relaxed it for up to 12 steps, towards 0.12 eV/Å. Atoms tagged 0 stayed where the potentials put them, and those tagged 2 moved as one body. The undoped stacks' and crystalline oxides' values were calculated beforehand in our DFT code, with the same PAW files. A threshold shift is the vacuum step of a blank, which is the same stack with a layer of HfO₂, less this stack's. The learned potential is poor for open 4f shells, so it melted La in place of Pr, and only the DFT relaxation tells the two apart. There Pr is trivalent, with its 4f electrons held in the core, so their levels are left out of the gap. In trials with P alone, no chain of bonds joined the silica to the hafnia in 3 of 16 cells. The shift of such a cell is that of two separate faces with the oxide between them, and not of a bonded gate stack.", "check_against_measurements": "This method missed its check: for six elements, differences between mean shifts were 0.32 V off, where 0.25 was allowed and predicting no change gives 0.44. That supports a large change's direction, and not its size. The other quantities are unchecked. No measured shift was compared for P. No measured shift was compared for Pr.", "limits": "There is no silicon channel, gate metal or fixed charge, and the layer was put at the interface by hand. The potentials have no explicit long-range electrostatics. PET-MAD's energies favour large dipoles more than r²SCAN's do, so it probably exaggerates differences between layers. The slab's free faces can set its gap. The melt's height is fixed by an assumed volume for each oxide, which the added thickness mostly repeats.", "note": "This is one small glass. Its step scatters from glass to glass by 0.6 to 1.2 V, depending on the layer, so only the mean of many is a prediction. A state's shares are as our DFT code divides it among the atoms, and another division would give other shares.", "caution": "Some of these results are doubtful; see the notes after them.", "zero_of_the_shifts": "The blank only adds HfO₂ to HfO₂, which should shift nothing, yet its vacuum step lies 0.26 ± 0.05 V from that of the stack with no layer, for an unknown cause. So the zero of these shifts is unsure by about that much, and those from the blank were mostly more negative than the measured ones.", "threshold_shift_of_all_cells_V": {"mean": -0.484, "standard_error": 0.085, "cells": 127, "mean_from_the_stack_with_no_layer": -0.223}, "r2SCAN": {"vacuum_step_hafnia_less_silica_eV": -1.378, "slab_gap_eV": 3.582, "highest_filled_state_shares": {"Si": 0.02, "O": 0.96, "Hf": 0.0, "P": 0.0, "Pr": 0.02}, "lowest_empty_state_shares": {"Si": 0.0, "O": 0.41, "Hf": 0.59, "P": 0.0, "Pr": 0.01}, "threshold_shift_V": -0.227, "largest_force_left_eV_per_angstrom": 0.093, "dopants": {"P": {"effective_coordination_number": 3.93, "oxygen_bond_angstrom": 1.533, "share_of_its_oxygens_on_Si": 0.25, "share_of_its_oxygens_on_Hf": 0.5}, "Pr": {"effective_coordination_number": 5.2, "oxygen_bond_angstrom": 2.41, "share_of_its_oxygens_on_Si": 0.58, "share_of_its_oxygens_on_Hf": 0.38}}, "Si_O_Si_bridges": 41, "oxygens_on_one_Si": 14, "O_O_bonds": 0}, "structure_from_the_learned_potentials": {"cell_angstrom": [10.5, 10.5, 30.0], "elements": "Si Si O O Si O O Si O Si Si Si O O O O Si Si O O O O Si O O O O O Si O Si O O O O O Si O Si O Si O O O O O O O O O Si O Si Si Si Si O Si O O O O O Si Si O O O O O O Si O Hf O Hf O O O O O O O O O Hf O Hf Hf O O O O O O Hf Hf O Hf Hf O O O O O O Hf Hf O Hf Hf Hf O O Hf O Hf O O Hf O Hf O O Hf Hf O Hf O O O O O O Hf O O O O Hf O Hf O O O O P Pr O Pr Pr Pr O O O O O O O Pr P O O O O Pr", "tags": "0110000100011010001011010101101001010110101110000001011100011110110101012221211111212112122112121111211222211121222122222222121122211122112211111111111111111111111111", "positions_angstrom": [[4.136, 7.156, 6.455], [4.279, 7.931, 14.184], [7.743, 3.169, 11.343], [8.192, 3.64, 8.773], [0.783, 10.255, 6.107], [3.46, 0.611, 9.139], [5.888, 6.121, 8.673], [4.681, 6.238, 11.802], [10.328, 5.417, 8.052], [1.398, 2.364, 6.6], [1.23, 7.497, 6.026], [6.645, 6.237, 13.934], [3.438, 7.702, 15.536], [1.045, 3.868, 6.176], [2.824, 2.725, 10.433], [9.166, 0.664, 8.972], [3.33, 0.616, 7.531], [4.938, 7.411, 9.07], [3.57, 0.473, 16.141], [4.761, 0.127, 6.992], [1.749, 9.762, 13.995], [0.26, 3.786, 17.253], [5.347, 4.935, 7.651], [7.038, 0.596, 10.826], [4.253, 4.158, 8.56], [5.82, 7.518, 14.495], [7.31, 9.97, 7.208], [0.993, 6.35, 10.248], [9.038, 7.851, 13.438], [4.71, 5.647, 6.336], [8.778, 3.79, 10.297], [0.608, 2.029, 7.981], [0.932, 1.259, 5.471], [1.041, 0.722, 10.21], [3.703, 7.352, 8.014], [4.125, 4.887, 11.136], [5.804, 9.42, 7.276], [5.417, 2.651, 10.386], [1.171, 5.158, 17.231], [8.168, 1.87, 6.826], [10.473, 1.589, 9.386], [9.794, 10.191, 6.703], [6.292, 4.968, 14.859], [8.078, 8.679, 12.502], [3.801, 6.826, 13.032], [0.265, 6.257, 5.582], [1.03, 7.616, 7.655], [5.348, 8.243, 6.208], [2.071, 10.156, 7.125], [5.714, 8.797, 8.78], [7.937, 3.423, 7.2], [10.097, 2.832, 10.304], [8.584, 0.428, 7.45], [2.613, 1.106, 10.418], [4.168, 3.611, 10.121], [0.089, 5.877, 11.557], [6.418, 3.913, 7.023], [10.377, 4.962, 6.489], [2.784, 7.264, 5.598], [4.687, 7.402, 10.647], [8.236, 6.592, 14.178], [9.219, 5.249, 10.85], [4.276, 9.434, 13.571], [0.256, 6.779, 8.82], [6.56, 2.016, 11.397], [6.205, 6.033, 12.369], [2.973, 2.084, 6.902], [9.514, 7.738, 9.273], [0.846, 8.879, 5.256], [0.722, 4.787, 12.544], [8.918, 4.305, 6.245], [3.009, 10.413, 13.278], [3.516, 0.285, 24.68], [10.136, 7.283, 23.217], [6.002, 2.033, 22.917], [8.445, 5.188, 20.691], [6.0, 5.532, 22.924], [6.812, 6.156, 20.286], [10.204, 8.796, 19.034], [5.799, 0.186, 17.173], [8.234, 0.533, 14.704], [0.28, 6.57, 17.065], [0.751, 9.031, 22.924], [7.871, 0.406, 20.392], [0.748, 5.534, 22.93], [3.21, 8.828, 20.635], [0.796, 2.037, 19.639], [2.223, 2.034, 24.309], [7.34, 0.148, 18.381], [8.764, 3.782, 24.685], [8.725, 2.038, 22.721], [8.8, 3.673, 15.191], [4.239, 8.902, 18.887], [3.478, 2.04, 22.725], [6.315, 3.815, 17.44], [10.136, 3.783, 23.214], [4.117, 0.473, 18.267], [1.931, 7.322, 20.459], [0.55, 1.658, 17.671], [9.26, 1.952, 20.427], [6.001, 9.032, 22.921], [9.277, 5.616, 18.955], [1.978, 4.107, 20.974], [3.476, 9.031, 22.728], [3.514, 3.782, 24.683], [8.722, 5.532, 22.728], [2.222, 5.532, 24.313], [5.822, 7.32, 19.101], [1.921, 0.186, 17.94], [8.956, 9.166, 20.579], [2.222, 9.031, 24.312], [0.274, 6.94, 19.234], [8.764, 0.285, 24.675], [8.763, 7.283, 24.687], [7.471, 9.031, 24.309], [9.664, 7.172, 21.041], [10.139, 0.283, 23.208], [6.323, 3.782, 24.735], [3.473, 5.532, 22.727], [7.473, 2.034, 24.305], [3.513, 7.282, 24.682], [4.889, 0.283, 23.21], [6.326, 0.285, 24.735], [1.073, 3.781, 24.741], [3.222, 5.503, 20.508], [7.471, 5.531, 24.312], [9.851, 3.76, 21.172], [2.622, 2.319, 20.588], [1.076, 0.284, 24.735], [1.073, 7.285, 24.744], [6.323, 7.283, 24.737], [4.538, 7.344, 21.024], [3.373, 0.324, 20.518], [2.116, 5.014, 15.936], [4.885, 3.782, 23.209], [8.725, 9.029, 22.727], [4.566, 3.788, 21.026], [7.549, 3.398, 20.119], [0.751, 2.035, 22.921], [4.886, 7.281, 23.211], [4.529, 5.456, 18.94], [5.68, 3.363, 19.307], [5.783, 1.374, 19.268], [6.317, 6.673, 17.329], [1.772, 2.166, 15.842], [9.077, 1.452, 18.338], [3.211, 1.775, 15.434], [8.179, 5.252, 16.827], [6.064, 2.05, 12.926], [1.591, 9.018, 16.137], [0.4, 3.748, 14.488], [6.719, 2.417, 14.961], [3.192, 1.462, 13.899], [10.184, 0.207, 21.161], [10.335, 0.276, 16.083], [1.861, 5.533, 18.67], [9.573, 8.811, 14.742], [8.291, 9.578, 16.792], [4.228, 2.881, 15.659], [7.973, 9.099, 10.33], [9.02, 10.1, 15.57], [7.284, 8.773, 19.287], [10.22, 7.173, 12.546], [3.054, 0.266, 11.702], [3.558, 2.476, 18.811], [4.473, 5.318, 16.486]]}, "structure_after_r2SCAN": {"cell_angstrom": [10.5, 10.5, 30.0], "elements": "Si Si O O Si O O Si O Si Si Si O O O O Si Si O O O O Si O O O O O Si O Si O O O O O Si O Si O Si O O O O O O O O O Si O Si Si Si Si O Si O O O O O Si Si O O O O O O Si O Hf O Hf O O O O O O O O O Hf O Hf Hf O O O O O O Hf Hf O Hf Hf O O O O O O Hf Hf O Hf Hf Hf O O Hf O Hf O O Hf O Hf O O Hf Hf O Hf O O O O O O Hf O O O O Hf O Hf O O O O P Pr O Pr Pr Pr O O O O O O O Pr P O O O O Pr", "tags": "0110000100011010001011010101101001010110101110000001011100011110110101012221211111212112122112121111211222211121222122222222121122211122112211111111111111111111111111", "positions_angstrom": [[4.136, 7.156, 6.455], [4.407, 7.824, 14.123], [7.725, 3.16, 11.336], [8.192, 3.64, 8.773], [0.783, 10.255, 6.107], [3.46, 0.611, 9.139], [5.888, 6.121, 8.673], [4.716, 6.171, 11.745], [10.328, 5.417, 8.052], [1.398, 2.364, 6.6], [1.23, 7.497, 6.026], [6.757, 6.122, 13.76], [3.601, 7.59, 15.495], [1.045, 3.868, 6.176], [2.836, 2.67, 10.474], [9.166, 0.664, 8.972], [3.33, 0.616, 7.531], [4.938, 7.411, 9.07], [3.753, 0.315, 15.864], [4.761, 0.127, 6.992], [1.843, 9.568, 13.838], [0.391, 3.672, 16.919], [5.347, 4.935, 7.651], [7.062, 0.606, 10.72], [4.253, 4.158, 8.56], [5.952, 7.395, 14.376], [7.31, 9.97, 7.208], [1.05, 6.309, 10.185], [9.148, 7.726, 13.3], [4.71, 5.647, 6.336], [8.771, 3.771, 10.297], [0.608, 2.029, 7.981], [0.932, 1.259, 5.471], [1.034, 0.705, 10.216], [3.703, 7.352, 8.014], [4.123, 4.83, 11.117], [5.804, 9.42, 7.276], [5.433, 2.622, 10.316], [1.336, 5.017, 16.866], [8.168, 1.87, 6.826], [10.476, 1.576, 9.383], [9.794, 10.191, 6.703], [6.419, 4.818, 14.636], [8.146, 8.54, 12.401], [3.878, 6.698, 13.025], [0.265, 6.257, 5.582], [1.03, 7.616, 7.655], [5.348, 8.243, 6.208], [2.071, 10.156, 7.125], [5.714, 8.797, 8.78], [7.937, 3.423, 7.2], [10.086, 2.806, 10.309], [8.584, 0.428, 7.45], [2.613, 1.054, 10.414], [4.168, 3.564, 10.102], [0.174, 5.791, 11.485], [6.418, 3.913, 7.023], [10.377, 4.962, 6.489], [2.784, 7.264, 5.598], [4.66, 7.377, 10.636], [8.349, 6.458, 14.03], [9.255, 5.22, 10.831], [4.396, 9.306, 13.463], [0.256, 6.779, 8.82], [6.554, 1.985, 11.35], [6.276, 5.978, 12.205], [2.973, 2.084, 6.902], [9.526, 7.73, 9.276], [0.846, 8.879, 5.256], [0.827, 4.675, 12.411], [8.918, 4.305, 6.245], [3.099, 10.234, 13.142], [3.661, 0.121, 24.314], [10.281, 7.119, 22.851], [6.147, 1.869, 22.55], [8.605, 5.043, 20.324], [6.145, 5.368, 22.558], [7.012, 6.084, 19.988], [10.349, 8.62, 18.644], [6.055, 0.446, 16.766], [8.45, 0.437, 14.39], [0.481, 6.461, 16.715], [0.896, 8.867, 22.558], [8.045, 0.275, 20.08], [0.894, 5.37, 22.564], [3.392, 8.691, 20.256], [0.965, 1.878, 19.34], [2.368, 1.87, 23.942], [7.504, 0.088, 18.084], [8.91, 3.618, 24.319], [8.871, 1.874, 22.355], [8.919, 3.462, 14.933], [4.478, 8.809, 18.536], [3.624, 1.876, 22.358], [6.507, 3.623, 17.129], [10.281, 3.619, 22.848], [4.309, 0.361, 17.926], [2.112, 7.189, 20.069], [0.734, 1.495, 17.39], [9.43, 1.804, 20.105], [6.146, 8.868, 22.555], [9.448, 5.461, 18.597], [2.152, 3.963, 20.601], [3.622, 8.867, 22.362], [3.659, 3.618, 24.317], [8.868, 5.368, 22.362], [2.367, 5.368, 23.947], [6.014, 7.193, 18.756], [2.08, -0.006, 17.665], [9.111, 8.999, 20.208], [2.367, 8.867, 23.946], [0.441, 6.779, 18.886], [8.91, 0.121, 24.309], [8.908, 7.119, 24.321], [7.616, 8.867, 23.943], [9.854, 7.017, 20.686], [10.284, 0.119, 22.842], [6.469, 3.618, 24.368], [3.618, 5.368, 22.361], [7.618, 1.87, 23.939], [3.658, 7.118, 24.316], [5.034, 0.119, 22.844], [6.471, 0.121, 24.368], [1.218, 3.617, 24.374], [3.39, 5.359, 20.137], [7.616, 5.367, 23.946], [10.018, 3.616, 20.818], [2.792, 2.164, 20.264], [1.221, 0.12, 24.369], [1.218, 7.121, 24.378], [6.468, 7.119, 24.371], [4.693, 7.193, 20.66], [3.549, 0.182, 20.21], [2.272, 4.832, 15.578], [5.03, 3.618, 22.843], [8.87, 8.865, 22.36], [4.723, 3.63, 20.679], [7.705, 3.262, 19.781], [0.896, 1.871, 22.555], [5.031, 7.117, 22.845], [4.728, 5.272, 18.603], [5.849, 3.189, 18.978], [5.92, 1.191, 19.039], [6.503, 6.516, 17.024], [1.959, 2.024, 15.678], [9.224, 1.341, 18.032], [3.373, 1.63, 15.201], [8.339, 5.077, 16.494], [6.028, 1.922, 12.853], [1.634, 8.793, 15.953], [0.548, 3.466, 14.256], [6.85, 2.21, 14.884], [3.231, 1.324, 13.685], [10.35, 0.022, 20.797], [10.484, 0.156, 15.848], [2.054, 5.388, 18.292], [9.724, 8.685, 14.567], [8.385, 9.514, 16.502], [4.379, 2.738, 15.412], [7.95, 9.096, 10.284], [9.17, 10.008, 15.306], [7.433, 8.674, 18.947], [10.367, 7.088, 12.469], [3.089, 0.071, 11.574], [3.709, 2.311, 18.465], [4.629, 5.141, 16.193]]}, "notes_on_the_results": {"known_limit": "Where our DFT code holds a lanthanide's 4f shell in the core, it uses pslibrary's PAW files with an added f projector. That projector was set by agreement with VASP, so a repeat in VASP isn't wholly independent. "}, "run_times": ["melt and quench of 2 cells with the learned potential PET-MAD, 64 runs (166 atoms): 2,110 to 5,185 s each on 4 vCPUs (AMD EPYC, Intel Xeon).", "r²SCAN relaxation in our DFT code, 127 runs (166 atoms): 153 to 1,042 s each on 16 vCPUs (AMD EPYC, Intel Xeon).", "HSE06 single point in our DFT code, 4 runs (166 atoms): 473 to 722 s each on 16 vCPUs (AMD EPYC)."]}